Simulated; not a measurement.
{"formula": "C13H16ClN5O3PtS", "space_group": "P-1", "property": "orbital make-up of the electronic states", "method": {"name": "r²SCAN+rVV10, with Löwdin's projections of the states", "program": "our DFT code", "known_error": "In our tests on 61 crystals, our DFT code and VASP agreed within 0.05 eV on a centre and 1 point on a share nine times in ten, but another choice of orbitals often changes a share by 10 to 60% of itself, and typically moves a centre by 0.1 eV, or by 0.3 for an early metal's d and 0.7 for a metal's p."}, "notes": ["Our DFT code projects the states on free atoms' orbitals, made orthogonal by Löwdin's method, and our own script averages over energy, so counts and shares are approximate.", "A shell's centre is the mean energy of the middle 80% of its filled states, over all its element's atoms, and its marks are the means around their 10% and 90% points. Its count includes its share of the bonds, so a formally empty shell has one too.", "Energies are from the valence-band top, and states are counted down to −12 eV. A shell may have gaps between its marks, so its centre is a mean and needn't be a level. Weight in a distant band can pull a mark far out, and the centre too.", "The shares of the highest filled and the lowest empty state are means over any states that are degenerate with them. Those within 0.3 eV can differ, since a flatter band nearby can outweigh that state.", "The rest of the states lies in shells that aren't named, such as most elements' outer s, or in no orbital, as between the atoms. Most metals' empty p shells aren't projected on, so their neighbours' counts and shares take in part of that weight.", "These states are calculated without spin–orbit coupling, which would split Pt 5d.", "The remaining notes are on the crystal's structure and ground state.", "In a crystal of molecules, the gap in r²SCAN+rVV10 was typically 35 to 45% narrower than by G₀W₀ in our tests.", "With spin–orbit coupling a gap in r²SCAN+rVV10 is usually too narrow, so it needn't be nearer the real one than the gap without."], "caution": "Some of these results are doubtful; see the notes after them.", "values": {"filled_shells": {"Pt 5d": {"electrons_per_atom": 8.5, "centre_eV": -1.43, "lower_mark_eV": -5.5, "upper_mark_eV": -0.2}, "C 2p": {"electrons_per_atom": 2.8, "centre_eV": -5.1, "lower_mark_eV": -9.6, "upper_mark_eV": -1.1}, "O 2p": {"electrons_per_atom": 4.5, "centre_eV": -3.49, "lower_mark_eV": -8.6, "upper_mark_eV": -0.9}, "N 2p": {"electrons_per_atom": 3.3, "centre_eV": -6.47, "lower_mark_eV": -9.8, "upper_mark_eV": -2.6}, "H 1s": {"electrons_per_atom": 0.6, "centre_eV": -6.26, "lower_mark_eV": -10.1, "upper_mark_eV": -3.2}, "S 3p": {"electrons_per_atom": 3.8, "centre_eV": -4.1, "lower_mark_eV": -8.0, "upper_mark_eV": -0.8}, "Cl 3p": {"electrons_per_atom": 5.5, "centre_eV": -2.23, "lower_mark_eV": -4.1, "upper_mark_eV": -0.4}}, "shares_within_0.3_eV_of_the_valence_band_top_percent": {"Pt 5d": 36, "C 2p": 30, "Cl 3p": 12, "S 3p": 9, "N 2p": 8, "O 2p": 2, "H 1s": 1, "the rest": 2}, "shares_within_0.3_eV_of_the_conduction_band_bottom_percent": {"O 2p": 34, "C 2p": 29, "N 2p": 24, "S 3p": 3, "Pt 5d": 1, "H 1s": 1, "the rest": 7}, "shares_of_the_highest_filled_state_percent": {"C 2p": 38, "Pt 5d": 26, "S 3p": 14, "N 2p": 11, "Cl 3p": 9, "the rest": 2}, "shares_of_the_lowest_empty_state_percent": {"C 2p": 47, "O 2p": 22, "N 2p": 15, "S 3p": 5, "H 1s": 2, "the rest": 9}}, "structure": {"cell": {"a": 6.74, "b": 9.694, "c": 12.584, "alpha": 92.15, "beta": 91.97, "gamma": 92.23}, "sites": [["Pt", "2i", 0.0417, 0.2932, 0.1141], ["C", "2i", 0.0864, 0.251, 0.447], ["C", "2i", 0.115, 0.8191, 0.6886], ["C", "2i", 0.1433, 0.3138, 0.3562], ["C", "2i", 0.2051, 0.9261, 0.5361], ["C", "2i", 0.2825, 0.5323, 0.2872], ["C", "2i", 0.2853, 0.2566, 0.9302], ["C", "2i", 0.3095, 0.4123, 0.3436], ["C", "2i", 0.3394, 0.9837, 0.6083], ["C", "2i", 0.343, 0.1482, 0.0069], ["C", "2i", 0.3456, 0.5174, 0.6221], ["C", "2i", 0.3726, 0.3992, 0.6794], ["C", "2i", 0.4408, 0.6259, 0.2763], ["C", "2i", 0.4965, 0.3887, 0.3894], ["O", "2i", 0.0367, 0.8272, 0.2807], ["O", "2i", 0.1907, 0.894, 0.141], ["O", "2i", 0.2474, 1.0032, 0.2929], ["N", "2i", 0.0144, 0.2699, 0.2717], ["N", "2i", 0.0778, 0.8324, 0.5825], ["N", "2i", 0.084, 0.3035, 0.9555], ["N", "2i", 0.1565, 0.9073, 0.2387], ["N", "2i", 0.3091, 0.2034, 0.1164], ["H", "2i", -0.0234, 0.2406, 0.9156], ["H", "2i", 0.0713, 0.4019, 0.9302], ["H", "2i", 0.1445, 0.2601, 0.5277], ["H", "2i", 0.1367, 0.5528, 0.2537], ["H", "2i", 0.1897, 0.945, 0.4519], ["H", "2i", 0.2006, 0.5369, 0.5868], ["H", "2i", 0.2499, 0.0539, 0.9944], ["H", "2i", 0.2478, 0.328, 0.6911], ["H", "2i", 0.2836, 0.2154, 0.8483], ["H", "2i", 0.3097, 0.1257, 0.1696], ["H", "2i", 0.3887, 0.346, 0.9383], ["H", "2i", 0.422, 0.2733, 0.1392], ["H", "2i", 0.4181, 0.7176, 0.2314], ["H", "2i", 0.4569, 0.0589, 0.5949], ["H", "2i", 0.499, 0.1242, -0.0011], ["H", "2i", 0.4832, 0.704, 0.5664], ["S", "2i", 0.3127, 0.9227, 0.7355], ["Cl", "2i", 0.2677, 0.6135, 0.9051]], "relaxed_in": "r²SCAN+rVV10", "starting_structure": "a measured one from the Crystallography Open Database"}, "ground_state": {"method": "r²SCAN+rVV10", "program": "our DFT code", "energy_above_hull_meV_per_atom": 323, "magnetic_order": "none"}, "notes_on_the_results": {"notes": ["What a shell has below the lowest energy that is counted, as in the 2s bands of N, O and F, is left out, so its count can be short. That limit may run through a band here, so the marks and centres of H 1s may depend on it.", "The remaining notes are on the crystal's structure and ground state.", "Its volume ends 6% smaller than in the measured structure from which it began. The calculation leaves out thermal and zero-point expansion.", "The ground state's band edges weren't searched for again with spin–orbit coupling, so its gap with that may be too wide."]}, "run_times": {"this_property": ["Our DFT code, r²SCAN+rVV10 single point with density of states (80 atoms, 36 k-points, 270-point k-mesh for the density of states): 9.3 min on 16 vCPUs (Intel Xeon)."]}}